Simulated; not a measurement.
{"formula": "Ba3Mg3Ag2", "space_group": "Pnma", "property": "orbital make-up of the electronic states", "method": {"name": "r²SCAN, with Löwdin's projections of the states", "program": "our DFT code", "known_error": "In our tests on 61 crystals, our DFT code and VASP agreed within 0.05 eV on a centre and 1 point on a share nine times in ten, but another choice of orbitals often changes a share by 10 to 60% of itself, and typically moves a centre by 0.1 eV, or by 0.3 for an early metal's d and 0.7 for a metal's p."}, "notes": ["Our DFT code projects the states on free atoms' orbitals, made orthogonal by Löwdin's method, and our own script averages over energy, so counts and shares are approximate.", "A shell's centre is the mean energy of the middle 80% of its filled states, over all its element's atoms, and its marks are the means around their 10% and 90% points. Its count includes its share of the bonds, so a formally empty shell has one too.", "Energies are from the Fermi level, and states are counted down to −12 eV, or −17 for Ba 5p. A shell may have gaps between its marks, so its centre is a mean and needn't be a level. Weight in a distant band can pull a mark far out, and the centre too.", "Densities of states are of both spins, and are converged to about 5%, except beside narrow peaks and in dips. Those at the Fermi level are averaged over about 0.1 eV, so beside a steep edge they take in its tail.", "The empty d shell of Ba is projected on for the shares, and not for the counts.", "The d shell of Ba is wide enough to take in part of the neighbours' states, so its weight at the Fermi level can be too high.", "These states are calculated without spin–orbit coupling, which would split Ba 5p."], "caution": "Some of these results are doubtful; see the notes after them.", "values": {"filled_shells": {"Ba 5p": {"electrons_per_atom": 6.0, "centre_eV": -14.35, "lower_mark_eV": -14.6, "upper_mark_eV": -14.2}, "Ag 4d": {"electrons_per_atom": 9.9, "centre_eV": -4.97, "lower_mark_eV": -5.1, "upper_mark_eV": -4.8}}, "states_at_the_fermi_level_per_eV_per_atom": 0.62, "mean_states_per_eV_per_atom_in_ranges_from_the_fermi_level": {"−1.5 to 0 eV": 0.51, "−0.3 to 0 eV": 0.66, "0 to 0.3 eV": 0.78, "0 to 1.5 eV": 0.96}, "shares_at_the_fermi_level_percent": {"Ba 5d": 59, "Ag 4d": 1, "the rest": 40}, "states_at_the_fermi_level_per_eV_per_atom_of_its_element": {"Ba 5d": 0.96, "Ag 4d": 0.024}}, "structure": {"cell": {"a": 9.354, "b": 17.85, "c": 6.536}, "sites": [["Ba", "4c", 0.1792, 0.25, 0.1081], ["Ba", "8d", 0.0369, 0.1079, 0.6049], ["Mg", "4c", 0.3349, 0.25, 0.5874], ["Mg", "8d", 0.1693, 0.033, 0.0974], ["Ag", "8d", 0.1163, 0.6041, 0.8826]], "relaxed_in": "r²SCAN", "starting_structure": "a calculated one from the Alexandria database"}, "ground_state": {"method": "r²SCAN", "program": "our DFT code", "energy_above_hull_meV_per_atom": 53, "magnetic_order": "ferromagnetic"}, "notes_on_the_results": {"notes": ["Within 1.5 eV of the Fermi level the density of states, per eV and atom and averaged over about 0.1 eV, is highest (1.18) at +1.10 eV. Within 1.5 eV of the Fermi level it is lowest (0.33) at −1.45 eV.", "The rest of the states lies in shells that aren't named, such as most elements' outer s, or in no orbital, as between the atoms. At the Fermi level it is so large that the named shells are a poor description. Most metals' empty p shells aren't projected on, so their neighbours' counts and shares take in part of that weight.", "The remaining notes are on the crystal's structure and ground state.", "DFT often gives a metal weak moments that the real one lacks, so this one's may not be real."]}, "run_times": {"this_property": ["Our DFT code, r²SCAN single point with density of states, 4 runs (32 atoms, 72 k-points, 280-point k-mesh for the density of states, spin-polarised): 4.7 to 16 min each on 16 vCPUs, summing to 43 min.", "Of these, the runs added for the analysis of the shells (methods run: r²SCAN) used 5.0 vCPU-hours.", "Of these, the runs added for the analysis of the Fermi level (methods run: r²SCAN) used 6.5 vCPU-hours.", "A calculation may also rest on runs that weren't added for it."]}}